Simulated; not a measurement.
{"formula": "LaYCuSi3", "space_group": "Fmmm", "property": "surface energy and work function", "of": {"face": "(0 1 0)", "terminations": ["LaY, with CuSi3 at 2.14 Å beneath it as cut", "CuSi3, with LaY at 2.14 Å beneath it as cut"]}, "method": {"name": "r²SCAN on a slab", "program": "dft", "known_error": "In our r²SCAN tests, work functions were 0.2 eV too low on average and up to 0.7 (37 faces of 16 crystals), and five elements' mean surface energies within 21% of measurement; compounds' are untested."}, "notes": ["The surface stress is rough: in our test on one face of a metal, it went from 0.8 to 1.9 N/m with the mesh and the thickness.", "The cut breaks 17.8 La–Si (3.17 to 3.19 Å), 14.2 Y–Si (3.13 to 3.14 Å), 7.1 Y–Cu (3.16 Å) and 3.6 La–Cu (3.20 Å) bonds per nm², for the two new faces together.", "The slab's two sides differ, so its energy and stress are their means, and any pair of numbers is in the order of the terminations.", "The slab is bare and stoichiometric. A learned potential (PET-OMat) chose its cut and starting positions, from which r²SCAN relaxed it, with its middle held. A reconstruction may have been missed, and no other thickness was tried."], "structure": {"cell": {"a": 8.07, "b": 8.578, "c": 13.932}, "sites": [["La", "8h", 0, 0.2442, 0], ["Y", "8f", 0.25, 0.25, 0.25], ["Cu", "8i", 0, 0, 0.3324], ["Si", "8i", 0, 0, 0.1711], ["Si", "16n", 0.2451, 0, 0.4136]], "relaxed_in": "r²SCAN", "starting_structure": "a calculated one from the Open Quantum Materials Database", "slab": {"atoms": 36, "thickness_A": 12.9, "surface_cell": {"a": 8.05, "b": 8.05, "gamma": 119.8}}}, "values": {"mean_surface_energy_J_per_m2": 1.67, "work_function_eV": [3.35, 5.0], "mean_tensile_surface_stress_averaged_over_directions_N_per_m": 0.4, "outer_atoms_move_out_from_slab_middle_A": [{"La": -0.03, "Y": -0.24}, {"Cu": -0.1, "Si": -0.06}]}, "ground_state": {"method": "r²SCAN", "program": "dft", "energy_above_hull_meV_per_atom": 8, "magnetic_order": "none"}, "notes_on_the_results": {"notes": ["Another cut of this face gives 1.75 J/m²."]}, "run_times": {"this_property": ["The learned potential PET-OMat, first guess at the structure, which DFT may not use (12 atoms): 11 s on 4 vCPUs (AMD EPYC).", "The learned potential PET-OMat, screening and relaxations of candidate slabs, 3 runs (at most 112 atoms): from 28 s (1 face) to 2.1 min (13 faces) on 16 vCPUs (Intel Xeon), summing to 3.1 min.", "r²SCAN relaxation in a fixed cell, 5 runs (cell with vacuum): from 33 s to 96 s (both of those: 36 atoms, 25 k-points, 5 steps) on 16 vCPUs (Intel Xeon), summing to 5.2 min.", "r²SCAN single point, 8 runs: from 20 s (12 atoms, 784 k-points) to 80 s (36 atoms, 49 k-points, cell with vacuum) on 16 vCPUs (Intel Xeon), summing to 7.3 min.", "Together these used 4.2 vCPU-hours.", "These runs were for 5 cuts of its faces together."]}}